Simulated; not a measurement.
{"formula": "AuSnTe3", "space_group": "P-1", "property": "orbital make-up of the electronic states", "method": {"name": "r²SCAN+rVV10, with Löwdin's projections of the states", "program": "our DFT code", "known_error": "In our tests on 61 crystals, our DFT code and VASP agreed within 0.05 eV on a centre and 1 point on a share nine times in ten, but another choice of orbitals often changes a share by 10 to 60% of itself, and typically moves a centre by 0.1 eV, or by 0.3 for an early metal's d and 0.7 for a metal's p."}, "notes": ["Our DFT code projects the states on free atoms' orbitals, made orthogonal by Löwdin's method, and our own script averages over energy, so counts and shares are approximate.", "A shell's centre is the mean energy of the middle 80% of its filled states, over all its element's atoms, and its marks are the means around their 10% and 90% points. Its count includes its share of the bonds, so a formally empty shell has one too.", "Energies are from the Fermi level, and states are counted down to −12 eV, or −17 for Sn 5s, Sn 5p, Te 5s and Te 5p. A shell may have gaps between its marks, so its centre is a mean and needn't be a level. Weight in a distant band can pull a mark far out, and the centre too.", "Densities of states are of both spins, and are converged to about 5%, except beside narrow peaks and in dips. Those at the Fermi level are averaged over about 0.1 eV, so beside a steep edge they take in its tail.", "The rest of the states lies in shells that aren't named, such as most elements' outer s, or in no orbital, as between the atoms. Most metals' empty p shells aren't projected on, so their neighbours' counts and shares take in part of that weight.", "These states are calculated without spin–orbit coupling, which would split Au 5d, Sn 5p and Te 5p.", "The remaining notes are on the crystal's structure and ground state.", "The crystal's structure is within 0.1 Å of space group C2/m."], "values": {"filled_shells": {"Au 5d": {"electrons_per_atom": 9.6, "centre_eV": -4.81, "lower_mark_eV": -6.0, "upper_mark_eV": -3.2}, "Sn 5s": {"electrons_per_atom": 1.9, "centre_eV": -6.03, "lower_mark_eV": -8.9, "upper_mark_eV": -1.4}, "Sn 5p": {"electrons_per_atom": 2.0, "centre_eV": null, "lower_mark_eV": null, "upper_mark_eV": -1.1}, "Te 5s": {"electrons_per_atom": 1.9, "centre_eV": -11.33, "lower_mark_eV": -12.7, "upper_mark_eV": -6.5}, "Te 5p": {"electrons_per_atom": 4.2, "centre_eV": -2.89, "lower_mark_eV": -6.3, "upper_mark_eV": -0.8}}, "states_at_the_fermi_level_per_eV_per_atom": 0.19, "mean_states_per_eV_per_atom_in_ranges_from_the_fermi_level": {"−1.5 to 0 eV": 0.55, "−0.3 to 0 eV": 0.3, "0 to 0.3 eV": 0.17, "0 to 1.5 eV": 0.31}, "shares_at_the_fermi_level_percent": {"Te 5p": 74, "Au 5d": 9, "Sn 5p": 5, "Sn 5s": 4, "Te 5s": 3, "the rest": 5}, "states_at_the_fermi_level_per_eV_per_atom_of_its_element": {"Au 5d": 0.088, "Sn 5s": 0.034, "Sn 5p": 0.05, "Te 5s": 0.01, "Te 5p": 0.24}}, "structure": {"cell": {"a": 4.124, "b": 6.464, "c": 13, "alpha": 82.36, "beta": 80.83, "gamma": 71.65}, "sites": [["Au", "2i", 0.2482, 0.3571, 0.1482], ["Sn", "2i", 0.4303, 0.7917, 0.3439], ["Te", "2i", 0.074, 0.4455, 0.3959], ["Te", "2i", 0.1188, 0.9265, 0.8408], ["Te", "2i", 0.3818, 0.356, 0.8714]], "relaxed_in": "r²SCAN+rVV10", "starting_structure": "a calculated one from the Alexandria database"}, "ground_state": {"method": "r²SCAN+rVV10", "program": "our DFT code", "energy_above_hull_meV_per_atom": 74, "magnetic_order": "none"}, "notes_on_the_results": {"notes": ["Part of Sn 5p lies far down, among the s bands, which pull its lower mark down to −10.2 eV, and can pull its centre too, which comes out at −3.16 eV, so neither is given as a value.", "Within 1.5 eV of the Fermi level the density of states, per eV and atom and averaged over about 0.1 eV, is highest (0.97) at the lower end of that range. Within 1.5 eV of the Fermi level it is lowest (0.16) at +0.15 eV."]}, "run_times": {"this_property": ["Our DFT code, r²SCAN+rVV10 single point with density of states (10 atoms, 162 k-points, 1,122-point k-mesh for the density of states): 1.7 min on 16 vCPUs (AMD EPYC)."]}}